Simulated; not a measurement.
{"formula": "LaMnPdSi2", "space_group": "I-4m2", "property": "magnetocrystalline anisotropy and orbital moments", "method": {"name": "r²SCAN with spin–orbit coupling, in the projected form, by second variation, summed by tetrahedra", "program": "dft", "known_error": "On 20 ferromagnetic metals in our tests, given their measured structures and orders, it had the measured easy direction for 16 and the anisotropy constant within a factor of two for 10, but another order can reverse its sign. r²SCAN has no unique form for spins that can tilt. On 60 random magnets with small cells, in the DFT code but with smearing, older PAW data and coarser k-meshes, the spin–orbit part in its multicollinear form, which we trust less, differed from the projected form's by a median of 21%, and had the other sign for 6. In the projected form, second variation came within 10% of self-consistent runs for 56 of the 58 of those that had both."}, "notes": ["The anisotropy is for 0 K, and includes the dipolar energy. We haven't tested the orbital moments against measurements.", "The remaining notes are on the crystal's structure and ground state.", "r²SCAN can give a metal moments that are too large, or that the real one lacks, and can choose the wrong order."], "structure": {"cell": {"a": 4.226, "c": 10.333}, "sites": [["La", "2a", 0, 0, 0], ["Mn", "2c", 0, 0.5, 0.25], ["Pd", "2d", 0, 0.5, 0.75], ["Si", "4e", 0, 0, 0.382]], "relaxed_in": "r²SCAN", "starting_structure": "a calculated one from the Open Quantum Materials Database"}, "values": {"anisotropy_constant_MJ_per_m3": -0.34, "anisotropy_energy_meV_per_magnetic_atom": -0.2, "easy_plane_at_right_angles_to": "c", "direction_is_clear_of_the_k_point_error": true, "field_that_turns_it_out_of_the_plane_T": 1.7, "spin_magnetisation_T": 0.51, "orbital_moments_μB": {"spins along c": {"La": -0.002, "Mn": 0.006, "Pd": 0.013}, "spins along a": {"La": -0.001, "Mn": 0.012, "Pd": 0.01}}}, "ground_state": {"method": "r²SCAN", "program": "dft", "energy_above_hull_meV_per_atom": 0, "magnetic_order": "ferromagnetic"}, "notes_on_the_results": {"notes": ["Spin–orbit coupling is added to the collinear state by second variation. In r²SCAN the spin moments within atomic spheres are La 0.05, Mn 3.72, Pd 0.12, Si −0.05 μB.", "The spins lie in the plane at right angles to c. Along c they cost 0.197 meV per magnetic atom more, so K = −0.342 MJ/m³, to within about 0.006 from the k-points and how they are summed.", "In meV per magnetic atom, the energy along a less that along c is made of −0.173 from spin–orbit coupling in second variation with smearing, −0.007 from removing the smearing and −0.017 from the dipolar fields between the atoms (without a sample's shape). Half the change in each element's spin–orbit energy is La −0.063, Mn −0.042, Pd −0.059, Si +0.001. That splits what two elements cause together equally between them, and would add up to the first part if second order were exact.", "Orbital moments are means over a site's atoms, projected on orthogonalised (Löwdin) atomic orbitals, in second variation, and positive where parallel to the atom's spin.", "As a magnet it has no easy axis, and so no magnetic hardness.", "The dipolar part is summed over the spin density of the run without spin–orbit coupling. It leaves out each atom's field on itself, taking an atom to be all the points that lie nearest to it. With touching spheres as the atoms, it would be −0.014 meV per magnetic atom, in place of −0.017.", "In its projected form, r²SCAN sees the spin density only along the direction that is being tested, so a tilt of the spins away from that direction has no exchange field.", "The finest k-mesh has 4,096 points. The directions' energies are summed on it by tetrahedra, which have no smearing but converge more slowly with the k-mesh. The density, the spin and orbital moments and the elements' shares have a Gaussian smearing of 0.1 eV. The PAW data and the cutoff, of 528 eV, are the defaults of the DFT code."]}, "run_times": {"this_property": ["r²SCAN single point (5 atoms, 512 k-points, spin-polarised): 15 s on 4 vCPUs (Intel Xeon).", "NumPy and SciPy, dipolar sum over the spin density: 2 s on 4 vCPUs (Intel Xeon).", "r²SCAN single point with force-theorem magnetic anisotropy, continued from the converged state, 2 runs (5 atoms, 512 k-points, spin-polarised): 35 s and 1.8 min (4,096-point k-mesh for the non-self-consistent bands) on 4 vCPUs (Intel Xeon).", "Together these used 11 vCPU-minutes."]}}